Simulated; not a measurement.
{"title": "Selective deposition: the packing of a layer of Et₂S [diethyl sulfide] on bare W(110)", "series": [{"series": "Selective deposition: a layer of Et₂S [diethyl sulfide] on each surface", "what_changes": "the surface"}, {"series": "Selective deposition: a layer of each inhibitor on bare W(110)", "what_changes": "the inhibitor"}], "layer": "a layer of C₂H₅S and C₂H₅ from Et₂S, held by S–W bonds", "equation": "Et₂S → C₂H₅S* + C₂H₅*", "notation": "A star marks what is bound to the surface. The bonds to the face that are named or listed are only those of each molecule's largest fragment.", "method": {"slab": "The slab was cut from the bulk crystal, with 4 atomic layers. The lowest 2 are held at the bulk's places. Its pattern was then repeated in a wider cell. For this record DFT relaxed all but the 42 held atoms of the slab's 84 (W₈₄), in a periodic cell of 12.94 by 12.94 Å at 118° (1.48 nm²) that is 25 Å high.", "dft": "Plane-wave PAW DFT, with a cutoff of 510 eV (around which the plane waves fade out), a 2×2 mesh of k-points shifted from Γ by 0.5 and 0.5 of a step, Gaussian smearing of 0.2 eV and a dipole correction. Each gas is one molecule in a box, at the same cutoff. Structures were converged on r²SCAN+rVV10's own forces, nearly always to 0.04 eV/Å, and to 0.1 unless a doubt says otherwise, by our optimiser, in which a learned potential only chooses the next point. Each energy is then a single point with a search for lower electronic states, magnetic ones included. The values in optB88-vdW, rev-vdW-DF2 and RPBE are such single points on r²SCAN+rVV10's structures, and not those methods' own minima or saddles. RPBE has no dispersion term, so can put a state that dispersion binds, as it does a large adsorbed molecule, far too high.", "form": "Its form is the product of a first reaction on the clean face: scission of its C–S bond. Our rule on r²SCAN+rVV10's rates picked it as the likeliest to last, of the forms that were calculated.", "search": "Molecules were added one at a time, from 501 starts in all, which the potential PET-MAD (PET-MAD-S 1.6, learned from r²SCAN without spin), with D3(BJ) added, relaxed and ranked. The molecules could change their sites, and evenly spaced starts were tried too. The best were also annealed from 450 K with a second learned potential. At each listed coverage DFT took a few steps from the best few of each search, and relaxed the lowest. A lower packing may exist.", "lower_forms": "In r²SCAN+rVV10, the search for a molecule's loss from this layer found the cell with 4 molecules 0.10 eV lower. DFT relaxed each such form, in which molecules or protons have moved. The energies below are the lowest forms', but the structures, their other properties and the run times are the first search's."}, "known_errors": ["This method's transition states missed our check against measurements: r²SCAN+rVV10 put 18 of 19, mostly of small molecules on silicon and metals, lower against the gas than experiments do, and was off by 0.38 eV on average (76% of their mean size, or 3.7 decades in a rate at 250 °C), and rev-vdW-DF2 by 0.30 eV (59%). A second check judged r²SCAN+rVV10's mean errors by pass marks that we fixed beforehand. Its measurements are mostly of small molecules, and its desorptions mostly of weakly bound ones, near 200 K. The 55 free-energy barriers to desorption from metals were 22% off, mostly too high, which passes, but is no better than guessing one value for all (rev-vdW-DF2 was 30% off, mostly too low, and misses). Without Au and Ag r²SCAN+rVV10's error is 32%, which would miss. The 31 on bare oxides and graphite were 18% off, which passes (rev-vdW-DF2 was 29% off, and misses). The 20 prefactors of desorption were 1.5 decades off, mostly too high, which only just passes, but is no better than guessing one value for all. The 16 free-energy barriers to a first reaction on metals were 26% off, mostly too low, which misses (rev-vdW-DF2 was 26% off, mostly too low, and misses). The 14 free-energy barriers to a layer's decomposition on metals were 51% off, mostly too high, which misses, and is no better than guessing one value for all (rev-vdW-DF2 was 50% off, and misses). The worst was four times too high, in a perfect layer that left its fragments no free site, and 3 more layers gave no value. The 10 chances that a precursor reacts at a collision were 4.2 decades off, too high in 8, which misses, and is no better than guessing one value for all (rev-vdW-DF2 was 4.0 decades off, too high in 8, and misses). About half of those references are our estimates from the dose that saturates a face, whereas the calculation is for its best site. The 12 chances that H₂ or CH₄ reacts at a collision with a metal were 1.6 decades off, too high in 12, which passes (rev-vdW-DF2 was 1.0 decades off, too high in 10, and passes). The 43 full layers' densities were 27% off, which misses. On metals the outcome was right for 42 of 43 molecules that react on heating, and 18 of 27 that leave whole, which misses. Another 5 of its slowest cases hadn't ended. No rate was checked for a precursor of Mo, Ru or Hf, on a native oxide, or for any precursor on a layer.", "Of 30 random early layers that were searched again, twice as hard and from another seed, 28 (nine on conductors) were compared in r²SCAN+rVV10, as the other two had since been given another form. The full layer's count changed in 10 (36%), by one molecule in seven and by two in three, so its density is rough. At the same coverage the mean energy of adding moved by 0.05 eV on average (4% of its mean size), either way. The first molecule's moved by over 0.1 eV in five, and by 0.69 eV (32%) at most.", "Every molecule takes one form, that of the first on the clean face, and counts only if it lies about as close to the face as that. Later reactions, such as further bonds to the face or cross-links, are left out, as are the barriers to adding each molecule. The cell holds a whole number of molecules, so the density comes in steps of 0.67 per nm². A real layer has disorder and gaps that so small a cell can't show.", "Energies are electronic ones, extrapolated to no smearing, with no zero-point, thermal or entropy terms and no spin–orbit coupling. They hold for this slab and coverage, and the slab's size wasn't varied for this case.", "These are calculated steps on ideal slabs, and no forecast of whether or where a film grows, even where the methods agree. A rule that we built on such steps called 22 of 50 published cases of selective deposition rightly (44%), where always saying “no selectivity” gets 25."], "coverages": {"about": "An energy of adding is the equation's, for each molecule that was added since the row before, and is negative where that is favourable. Heights are those of each molecule's top atom above the clean face's four highest heavy atoms. The hidden share and the widest opening (a circle's diameter) are of the molecules' van der Waals spheres, seen from straight above. The spacing is the mean distance to the nearest molecule's foot. Charges are Bader's, for each molecule's largest fragment. All but the energies are r²SCAN+rVV10's.", "in_order": [{"molecules": 0, "per_nm2": 0.0, "dipole_e_Å": 0.07, "work_function_eV": 4.96}, {"molecules": 1, "per_nm2": 0.7, "energy_of_adding_eV": {"r²SCAN+rVV10": -3.65, "rev-vdW-DF2": -3.19, "optB88-vdW": -3.03, "RPBE": -1.78}, "bonds_to_the_face": {"S–W": {"for_each_molecule": 3.0, "mean_Å": 2.43}}, "heights_Å": [5.0], "spacing_Å": 12.9, "hidden_share": 0.25, "widest_opening_Å": 8.2, "charge_e": -0.63, "dipole_e_Å": 0.92, "work_function_eV": 3.92}, {"molecules": 2, "per_nm2": 1.3, "bonds_to_the_face": {"S–W": {"for_each_molecule": 3.0, "mean_Å": 2.44}}, "heights_Å": [4.8, 5.0], "spacing_Å": 5.2, "hidden_share": 0.51, "widest_opening_Å": 4.2, "charge_e": -0.66, "dipole_e_Å": 1.51, "work_function_eV": 3.2}, {"molecules": 3, "per_nm2": 2.0, "bonds_to_the_face": {"S–W": {"for_each_molecule": 3.0, "mean_Å": 2.45}}, "heights_Å": [4.8, 5.5, 5.5], "spacing_Å": 4.2, "hidden_share": 0.73, "widest_opening_Å": 3.8, "charge_e": -0.69, "dipole_e_Å": 1.86, "work_function_eV": 2.79}, {"molecules": 4, "per_nm2": 2.7, "is": "the full layer", "bonds_to_the_face": {"S–W": {"for_each_molecule": 3.0, "mean_Å": 2.44}}, "heights_Å": [4.9, 5.3, 5.4, 5.6], "spacing_Å": 5.1, "hidden_share": 0.91, "widest_opening_Å": 0.9, "charge_e": -0.69, "dipole_e_Å": 1.9, "work_function_eV": 2.74}, {"molecules": 5, "per_nm2": 3.4, "is": "one more than the full layer", "energy_of_adding": "In r²SCAN+rVV10 it's -0.93 eV between the first search's packings, and -0.83 between the lowest forms found. What lowered one of the two cells may lower the other too, so it probably lies between those.", "bonds_to_the_face": {"S–W": {"for_each_molecule": 3.0, "mean_Å": 2.44}}, "heights_Å": [5.3, 5.3, 5.6, 5.6, 5.6], "spacing_Å": 3.7, "hidden_share": 0.97, "widest_opening_Å": 1.3, "charge_e": -0.65, "dipole_e_Å": 2.08, "work_function_eV": 2.51}]}, "full_layer": {"criterion": "By our own criterion the layer is full once further molecules would each gain over 2.0 eV less than the first, on average. That is, roughly and within bounds of our own, how much more weakly a molecule could bind and still be taken up and stay at 200 °C.", "molecules": 4, "per_nm2": 2.7, "count_by_each_method_among_the_listed_coverages": {"r²SCAN+rVV10": 4, "rev-vdW-DF2": 4, "optB88-vdW": 4, "RPBE": 4}}, "values": [{"quantity": "the energy of adding the first molecule", "eV": {"r²SCAN+rVV10": -3.65, "rev-vdW-DF2": -3.19, "optB88-vdW": -3.03, "RPBE": -1.78}, "agreement": "The slab's 3 methods with dispersion agree on the sign, and span 0.62 eV, or 17% of r²SCAN+rVV10's value. RPBE, without dispersion, has the same sign as r²SCAN+rVV10."}, {"quantity": "the mean energy of adding a molecule, up to the full layer", "eV": {"r²SCAN+rVV10": -3.32, "rev-vdW-DF2": -2.95, "optB88-vdW": -2.9, "RPBE": -1.37}, "agreement": "The slab's 3 methods with dispersion agree on the sign, and span 0.42 eV, or 13% of r²SCAN+rVV10's value. RPBE, without dispersion, has the same sign as r²SCAN+rVV10."}], "notes": ["On a 3×3 mesh of k-points, r²SCAN+rVV10 moves the first molecule's energy by -0.14 eV (4%).", "On a 3×3 mesh of k-points, r²SCAN+rVV10 moves the full layer's mean energy by -0.02 eV (1%)."], "structure": {"about": "The full layer as r²SCAN+rVV10 relaxed it, in Å, without the hydrogens on carbon. The vacuum lies along +z.", "cell_in_the_plane": [[12.94, 0.0], [-5.99, 11.47]], "molecules": ["S 11.30 0.25 14.43; C 11.01 -0.30 16.19; C 11.78 0.58 17.15; C 8.03 8.01 15.72; C 7.08 7.46 14.65", "S 0.65 13.29 14.41; C 0.93 13.62 16.23; C 2.29 14.24 16.46; C 1.68 9.22 15.25; C 0.98 8.13 14.45", "S -2.03 5.72 14.41; C -2.09 5.37 16.24; C -1.11 6.25 16.98; C -2.63 11.23 15.77; C -2.07 10.30 14.70", "S 3.83 6.21 14.41; C 3.96 6.51 16.27; C 4.91 5.52 16.90; C 2.00 3.34 15.64; C 1.49 2.56 14.42"], "atoms_of_the_face_that_they_are_bonded_to": "W 2.27 3.79 12.68; W 2.07 6.52 12.73; W -0.52 8.19 12.57; W -0.84 10.93 12.68; W 4.99 2.21 12.65; W 4.80 4.89 12.64; W 4.65 7.70 12.65; W 1.91 9.32 12.72; W 7.67 0.54 12.62; W 7.54 3.33 12.69; W 7.32 6.00 12.66; W 4.43 10.32 12.65; W 10.28 1.65 12.66; W 10.00 4.29 12.69; W -2.99 7.11 12.62; W 7.20 8.68 12.71; W 0.00 -0.08 12.65; W -0.17 2.73 12.63; W -0.39 5.42 12.65; W -3.22 9.83 12.73; W 2.46 1.12 12.63"}, "run_times": ["search for a layer's packing with the learned potential PET-MAD and D3(BJ), 6 runs (99 to 174 atoms): 223 to 627 s each on 32 vCPUs (Intel Xeon).", "r²SCAN+rVV10 relaxation, with the learned potential PET-MAD choosing the steps, 3 runs (84 to 129 atoms): 91 to 1,366 s each on 16 vCPUs (AMD EPYC, Intel Xeon).", "r²SCAN+rVV10 single point, with a search for lower electronic states, 11 runs (84 to 174 atoms): 659 to 1,312 s each on 16 vCPUs (AMD EPYC, Intel Xeon).", "anneals by molecular dynamics, and relaxations with a learned potential, and not DFT, 6 runs (99 to 174 atoms): 131 to 160 s each on one shared H100.", "r²SCAN+rVV10 start of a relaxation, with the learned potential PET-MAD choosing the steps, 30 runs (99 to 174 atoms): 137 to 1,592 s each on 16 vCPUs (AMD EPYC, Intel Xeon).", "r²SCAN+rVV10 relaxation of a molecule in the DFT code, with the learned potential PET-MAD choosing the steps (15 atoms): 83 s on 8 vCPUs (Intel Xeon).", "r²SCAN+rVV10 single point of a molecule in the DFT code, with a search for lower electronic states (15 atoms): 63 s on 8 vCPUs (Intel Xeon).", "search for a layer's weakest molecule with the learned potential PET-MAD and D3(BJ) (144 atoms): 60 s on 16 vCPUs (Intel Xeon).", "rev-vdW-DF2 single point, with a search for lower electronic states, 7 runs (84 to 159 atoms): 371 to 910 s each on 16 vCPUs (AMD EPYC, Intel Xeon).", "optB88-vdW single point, with a search for lower electronic states, 7 runs (84 to 159 atoms): 341 to 2,005 s each on 16 vCPUs (AMD EPYC, Intel Xeon).", "RPBE single point, with a search for lower electronic states, 7 runs (84 to 159 atoms): 315 to 1,451 s each on 16 vCPUs (AMD EPYC, Intel Xeon).", "rev-vdW-DF2 single point of a molecule in the DFT code, with a search for lower electronic states (15 atoms): 48 s on 8 vCPUs (Intel Xeon).", "optB88-vdW single point of a molecule in the DFT code, with a search for lower electronic states (15 atoms): 49 s on 8 vCPUs (Intel Xeon).", "RPBE single point of a molecule in the DFT code, with a search for lower electronic states (15 atoms): 26 s on 8 vCPUs (Intel Xeon).", "r²SCAN+rVV10 single point, with a search for lower electronic states (144 atoms): 1,443 s on 32 vCPUs (Intel Xeon)."]}